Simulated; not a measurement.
{"formula": "Y3Pd2Si3", "space_group": "Cmcm", "property": "dilute substitutional solute", "of": {"solute": "Fe"}, "method": {"name": "r²SCAN supercell, relaxed in a fixed cell and corrected for its strain", "program": "dft", "known_error": "In pure non-magnetic metals, plain r²SCAN missed 22 measured heats of solution by 0.13 eV on average and up to 0.5, 32 changes of volume by 0.6 Å³ and up to 3.8, with transition metals' the worst, and 18 bindings with a vacancy by 0.07 eV and up to 0.2, and all three heats at saturation were 0.3 to 0.7 eV too high; no compound was checked."}, "notes": ["One atom of Fe took the place of one of Pd or Si or Y in a supercell of 80 atoms that repeats every 10.4 Å, and the atoms were relaxed in the fixed cell. Each of five unlike sites was calculated.", "An element's sites are numbered in the order in which the structure lists them."], "structure": {"cell": {"a": 4.255, "b": 10.408, "c": 14.189}, "sites": [["Y", "4c", 0, 0.1317, 0.25], ["Y", "8f", 0, 0.4087, 0.1096], ["Pd", "8f", 0, 0.2995, 0.5965], ["Si", "4c", 0, 0.8358, 0.25], ["Si", "8f", 0, 0.1052, 0.0392]], "relaxed_in": "r²SCAN", "starting_structure": "a calculated one from the Materials Project"}, "values": {"replaces": "Pd", "heat_of_solution_from_its_element_eV": 0.19, "chemical_potential_of_the_replaced_atom_for_that_heat_from_its_element_eV": -1.35, "heat_of_solution_at_saturation_eV": 0.19, "change_of_volume_Å3_per_solute_atom": -2.7, "solute_moment_μB": 2.5}, "ground_state": {"method": "r²SCAN", "program": "dft", "energy_above_hull_meV_per_atom": 4, "magnetic_order": "none"}, "notes_on_the_results": {"notes": ["Its heat of solution on Pd is 0.19 eV, counted from ferromagnetic bcc Fe (space group Im-3m). That is for the growth of the host that favours the solute most, with a chemical potential, counted from the element at 0 K, of −1.35 eV for Pd, in equilibrium with solid Y₃PdSi₃ from Alexandria and solid YPdSi from the Materials Project. The heat would be 0.90 eV on Si2, 1.83 eV on Si1, 2.22 eV on Y1 and 2.54 eV on Y2, in the growth that favours each. So those differences needn't be site preferences. The Fe prefers the site of Pd to that of Si2 by 1.16 eV where the host is grown poorest in Pd or Y, and the site of Pd to that of Si2 by 0.71 eV where it is poorest in Si. None of the compounds of Fe that were calculated would form first in that growth, so the heat at saturation is the same. The higher the heat at saturation, the less dissolves. r²SCAN puts the magnetic metal Fe too low in energy beside many of its compounds, so a heat that is counted from it may be some tenths of an eV too high, above all where the solute loses its moment.", "With the Fe on Pd, relaxing moves the nearest atoms: 4 Si by 0.08 Å inwards on average. The Fe ends 0.19 Å off the site, and as nearest neighbours has 4 Si at 2.40 to 2.59 Å. By the cell's stress and the host's bulk modulus, each atom of Fe would shrink the crystal by 2.7 Å³, or 14% of a mean atom's volume. The Fe has a moment of 2.50 μB. A real solute's may fluctuate or be screened, which this calculation can't show, and its size and heat depend on it. The cell has a net moment of 2.13 μB, along the solute's.", "On Si2 the Fe would change the volume by +1.8 Å³, has a moment of 2.87 μB, and has 1 Si at 2.41 Å and 3 Pd at 2.55 to 2.84 Å. On Si1 it would change the volume by −0.1 Å³, has a moment of 2.93 μB, and has 2 Pd at 2.63 Å and 7 Y at 3.01 to 3.04 Å. On Y1 it would change the volume by −11.2 Å³, has a moment of 3.20 μB, and has 5 Si at 2.84 to 3.17 Å, 4 Pd at 3.10 Å and 2 Y at 3.34 Å. On Y2 it would change the volume by −11.8 Å³, has a moment of 3.25 μB, and has 7 Si at 2.75 to 3.39 Å, 4 Pd at 2.90 to 3.28 Å and 1 Y at 3.23 Å.", "No site between the atoms was calculated. Each cell was relaxed again after the Fe had been pushed 0.3 Å off its place, so that no symmetry could hold it. That gained no more than 0.02 eV. A lower form may still have been missed. Zero-point motion and the entropy of vibrations are left out."]}, "run_times": {"this_property": ["Choice of a supercell: 3 s on 16 vCPUs (AMD EPYC).", "r²SCAN single point, 13 runs: from 40 s (16 atoms, 480 k-points) to 12 min (80 atoms, 96 k-points, spin-polarised) on 16 vCPUs (AMD EPYC), summing to 64 min.", "r²SCAN relaxation in a fixed cell, 20 runs (80 atoms, 18 k-points): from 69 s (4 steps) to 14 min (spin-polarised, 11 steps) on 16 vCPUs (AMD EPYC), summing to 85 min.", "Together these used 40 vCPU-hours.", "Its runs, timed or not, include those on the perfect crystal, but not any shared ones behind its elements' energies and its competing phases."]}}